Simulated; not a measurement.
{"material": "amorphous SiO₂/largely crystalline HfO₂ with an oxide layer of 50% Mo and 50% Ta", "family": "dipole layers between amorphous silica and largely crystalline hafnia", "design": {"dopant": "Mo", "codopant": "Ta", "share": 50}, "added_cations_1e14_per_cm2": {"Mo": 3.63, "Ta": 3.63}, "method": "Learned potentials made this structure. NEP89 quenched the two films, and PET-MAD relaxed them, and then, with every mass set to 25 u, melted the middle of the stack at 5000 K, held it at 3200 K for 4.5 ps, cooled it to 1400 K in 9 ps and then to 100 K, and relaxed it. r²SCAN at 500 eV (PAW, Γ point, dipole correction) then relaxed it for up to 12 steps, towards 0.12 eV/Å. Atoms tagged 0 stayed where the potentials put them, and those tagged 2 moved as one body. The undoped stacks' and crystalline oxides' values were calculated beforehand in the DFT code, with the same PAW files. A threshold shift is the vacuum step of a blank, which is the same stack with a layer of HfO₂, less this stack's.", "check_against_measurements": "This method missed its check: for six elements, differences between mean shifts were 0.32 V off, where 0.25 was allowed and predicting no change gives 0.44. That supports a large change's direction, and not its size. The other quantities are unchecked. No measured shift was compared for Mo.", "limits": "There is no silicon channel, gate metal or fixed charge, and the layer was put at the interface by hand. The potentials have no explicit long-range electrostatics. PET-MAD's energies favour large dipoles more than r²SCAN's do, so it probably exaggerates differences between layers. The slab's free faces can set its gap. The melt's height is fixed by an assumed volume for each oxide, which the added thickness mostly repeats.", "note": "This is one small glass. Its step scatters from glass to glass by 0.6 to 1.2 V, depending on the layer, so only the mean of many is a prediction. A state's shares are as the DFT code divides it among the atoms, and another division would give other shares.", "zero_of_the_shifts": "The blank only adds HfO₂ to HfO₂, which should shift nothing, yet its vacuum step lies 0.26 ± 0.05 V from that of the stack with no layer, for an unknown cause. So the zero of these shifts is unsure by about that much, and those from the blank were mostly more negative than the measured ones.", "threshold_shift_of_all_cells_V": {"mean": -0.344, "standard_error": 0.074, "cells": 125, "mean_from_the_stack_with_no_layer": -0.078}, "r2SCAN": {"vacuum_step_hafnia_less_silica_eV": -1.204, "slab_gap_eV": 2.539, "highest_filled_state_shares": {"O": 0.96, "Si": 0.0, "Hf": 0.04, "Mo": 0.0, "Ta": 0.0}, "lowest_empty_state_shares": {"O": 0.39, "Si": 0.02, "Hf": 0.0, "Mo": 0.58, "Ta": 0.0}, "threshold_shift_V": -0.258, "largest_force_left_eV_per_angstrom": 0.099, "dopants": {"Mo": {"effective_coordination_number": 3.94, "oxygen_bond_angstrom": 1.793, "share_of_its_oxygens_on_Si": 0.35, "share_of_its_oxygens_on_Hf": 0.41}, "Ta": {"effective_coordination_number": 4.84, "oxygen_bond_angstrom": 1.931, "share_of_its_oxygens_on_Si": 0.21, "share_of_its_oxygens_on_Hf": 0.68}}, "Si_O_Si_bridges": 42, "oxygens_on_one_Si": 12, "O_O_bonds": 0}, "structure_from_the_learned_potentials": {"cell_angstrom": [10.5, 10.5, 30.0], "elements": "O Si O O O O O O O O O O O Si Si Si O O Si Si O O O O Si Si O Si Si O Si O Si O O O O Si O Si Si O O O Si O O O O O Si O O O O O O O Si O Si O Si O O Si Si Si Si O O O Hf O O Hf Hf O O O O O O O O O O O O Hf O O O Hf O Hf O O O O O O Hf O Hf O O Hf Hf Hf O O Hf O O O Hf Hf O O O O Hf O Hf Hf O Hf O Hf O Hf O O Hf Hf O O O Hf O O O Hf O O Mo Ta O O Ta Mo O O O O O O O Ta Mo O O O O Mo Ta O O O O O O O", "tags": "011001110001000011001101111100011001001110000010100101100001111000110011111211222221112122211112112122211122112122221122112121221122211222111212111111111111111111111111111111", "positions_angstrom": [[9.02, 7.674, 5.959], [9.918, 7.808, 11.338], [2.719, 9.14, 13.168], [6.569, 7.898, 8.569], [5.704, 0.952, 7.611], [8.603, 8.097, 15.415], [6.858, 10.01, 10.153], [2.673, 1.656, 9.687], [7.184, 9.766, 6.021], [5.627, 4.313, 5.393], [6.888, 3.154, 7.278], [2.736, 3.817, 11.357], [9.786, 10.264, 5.919], [10.114, 6.482, 6.297], [3.222, 9.884, 6.239], [6.782, 3.162, 5.65], [0.292, 8.824, 12.297], [9.3, 6.797, 12.413], [4.653, 4.762, 6.659], [9.652, 3.538, 5.934], [5.399, 6.283, 10.132], [0.47, 7.27, 10.231], [3.261, 10.345, 7.791], [5.887, 2.931, 9.581], [6.197, 9.976, 11.646], [1.896, 7.782, 9.658], [1.938, 9.423, 9.688], [9.11, 5.649, 13.534], [9.175, 4.836, 8.556], [6.327, 1.685, 5.159], [5.993, 0.391, 6.087], [8.664, 8.308, 10.464], [3.518, 10.444, 12.709], [0.166, 2.249, 5.792], [3.303, 5.57, 6.234], [9.5, 4.313, 12.735], [5.41, 5.811, 7.625], [2.508, 6.942, 6.651], [4.323, 0.576, 13.964], [5.886, 3.179, 11.173], [7.705, 8.879, 9.288], [2.224, 7.022, 8.244], [3.272, 8.268, 6.159], [9.987, 6.098, 7.889], [8.67, 9.215, 6.45], [1.891, 0.118, 5.618], [4.699, 2.11, 11.544], [4.352, 3.371, 7.495], [5.614, 3.128, 19.11], [10.084, 5.055, 5.487], [0.534, 0.724, 6.322], [9.526, 4.166, 10.039], [1.067, 7.062, 5.94], [2.498, 1.081, 12.142], [7.443, 3.21, 11.553], [8.748, 9.251, 8.071], [8.274, 3.358, 5.078], [9.363, 3.619, 7.517], [5.638, 2.512, 8.084], [5.186, 4.532, 11.723], [5.851, 1.094, 14.078], [4.577, 9.914, 11.573], [9.056, 3.446, 11.44], [4.597, 10.316, 5.519], [0.81, 0.624, 7.951], [6.348, 6.304, 8.825], [3.099, 2.236, 11.176], [1.338, 8.406, 13.468], [2.168, 0.381, 8.841], [7.698, 5.417, 8.82], [6.582, 0.772, 12.616], [2.901, 7.016, 10.788], [1.542, 9.372, 16.98], [3.866, 3.055, 21.288], [8.804, 6.176, 20.327], [1.984, 0.736, 24.489], [2.023, 6.71, 19.014], [0.808, 5.116, 18.981], [3.733, 7.135, 24.921], [3.733, 9.942, 24.862], [7.232, 9.944, 24.87], [7.235, 1.885, 24.92], [3.734, 4.693, 24.867], [7.279, 3.319, 21.296], [7.204, 8.509, 21.176], [3.65, 8.916, 21.197], [8.974, 4.739, 22.913], [3.135, 5.385, 20.136], [8.982, 7.461, 23.106], [8.983, 0.739, 24.492], [5.482, 9.987, 22.908], [6.9, 0.533, 20.694], [3.019, 3.371, 18.58], [5.499, 9.455, 20.508], [9.877, 5.856, 14.984], [1.984, 5.987, 24.494], [3.47, 9.15, 16.649], [8.993, 3.628, 18.862], [8.972, 9.988, 22.908], [9.062, 6.433, 17.587], [7.231, 4.695, 24.875], [5.482, 4.739, 22.913], [5.485, 0.738, 24.493], [0.023, 2.585, 17.113], [7.646, 7.214, 19.134], [8.011, 4.398, 16.418], [3.733, 1.883, 24.92], [0.234, 3.324, 23.394], [8.949, 4.31, 20.719], [2.075, 3.55, 20.448], [1.981, 4.735, 22.911], [3.769, 6.535, 18.053], [3.735, 8.573, 23.391], [1.984, 2.208, 23.102], [5.484, 7.46, 23.108], [1.981, 9.984, 22.907], [6.404, 3.043, 16.557], [9.975, 4.614, 17.446], [0.231, 9.943, 24.859], [0.234, 7.135, 24.92], [5.215, 4.564, 17.062], [10.119, 10.387, 17.092], [0.234, 8.572, 23.39], [8.62, 8.932, 19.063], [7.234, 3.328, 23.397], [8.77, 9.944, 20.698], [7.235, 7.137, 24.922], [3.734, 3.324, 23.393], [1.98, 1.442, 20.162], [5.701, 2.184, 20.819], [0.235, 1.884, 24.919], [8.982, 5.989, 24.497], [5.486, 2.211, 23.108], [7.785, 1.619, 17.327], [4.867, 7.838, 16.915], [5.484, 5.988, 24.498], [8.984, 2.212, 23.106], [0.232, 4.693, 24.865], [1.509, 6.748, 13.543], [1.954, 10.035, 20.745], [6.06, 2.566, 14.661], [1.983, 7.458, 23.104], [6.035, 5.839, 19.691], [7.233, 8.578, 23.394], [1.798, 8.799, 19.067], [6.062, 7.801, 15.222], [1.615, 6.416, 15.425], [7.874, 6.368, 15.948], [7.582, 5.795, 14.098], [8.906, 2.16, 14.604], [7.332, 8.976, 14.341], [9.722, 1.152, 13.514], [5.641, 8.601, 18.741], [6.654, 6.765, 17.35], [8.848, 10.062, 13.625], [4.488, 0.656, 19.763], [9.755, 1.994, 11.776], [1.262, 7.234, 17.144], [6.584, 0.015, 15.104], [3.583, 1.584, 18.286], [9.467, 1.36, 17.827], [4.853, 1.688, 16.99], [9.57, 1.015, 19.6], [0.753, 0.877, 14.202], [2.169, 0.721, 17.52], [3.803, 5.388, 10.696], [4.723, 4.889, 18.881], [6.719, 8.704, 12.546], [0.18, 9.238, 21.22], [3.323, 6.65, 15.515], [0.228, 3.511, 21.261], [3.414, 4.885, 9.171], [1.035, 8.561, 15.081], [1.359, 4.826, 16.125]]}, "structure_after_r2SCAN": {"cell_angstrom": [10.5, 10.5, 30.0], "elements": "O Si O O O O O O O O O O O Si Si Si O O Si Si O O O O Si Si O Si Si O Si O Si O O O O Si O Si Si O O O Si O O O O O Si O O O O O O O Si O Si O Si O O Si Si Si Si O O O Hf O O Hf Hf O O O O O O O O O O O O Hf O O O Hf O Hf O O O O O O Hf O Hf O O Hf Hf Hf O O Hf O O O Hf Hf O O O O Hf O Hf Hf O Hf O Hf O Hf O O Hf Hf O O O Hf O O O Hf O O Mo Ta O O Ta Mo O O O O O O O Ta Mo O O O O Mo Ta O O O O O O O", "tags": "011001110001000011001101111100011001001110000010100101100001111000110011111211222221112122211112112122211122112122221122112121221122211222111212111111111111111111111111111111", "positions_angstrom": [[9.02, 7.674, 5.959], [9.889, 7.704, 11.247], [2.668, 9.048, 13.059], [6.569, 7.898, 8.569], [5.704, 0.952, 7.611], [8.476, 7.906, 15.254], [6.837, 10.004, 10.099], [2.68, 1.661, 9.672], [7.184, 9.766, 6.021], [5.627, 4.313, 5.393], [6.888, 3.154, 7.278], [2.731, 3.821, 11.342], [9.786, 10.264, 5.919], [10.114, 6.482, 6.297], [3.222, 9.884, 6.239], [6.782, 3.162, 5.65], [0.245, 8.7, 12.225], [9.279, 6.608, 12.235], [4.653, 4.762, 6.659], [9.652, 3.538, 5.934], [5.423, 6.267, 10.144], [0.463, 7.23, 10.145], [3.261, 10.345, 7.791], [5.858, 2.94, 9.58], [6.091, 9.899, 11.543], [1.905, 7.778, 9.651], [1.929, 9.423, 9.685], [9.093, 5.481, 13.371], [9.175, 4.836, 8.556], [6.327, 1.685, 5.159], [5.993, 0.391, 6.087], [8.634, 8.273, 10.434], [3.433, 10.38, 12.612], [0.166, 2.249, 5.792], [3.303, 5.57, 6.234], [9.548, 4.122, 12.662], [5.41, 5.811, 7.625], [2.508, 6.942, 6.651], [4.263, 0.44, 13.881], [5.861, 3.166, 11.178], [7.697, 8.875, 9.267], [2.224, 7.022, 8.244], [3.272, 8.268, 6.159], [9.987, 6.098, 7.889], [8.67, 9.215, 6.45], [1.891, 0.118, 5.618], [4.677, 2.1, 11.541], [4.352, 3.371, 7.495], [5.588, 2.875, 18.828], [10.084, 5.055, 5.487], [0.534, 0.724, 6.322], [9.508, 4.107, 10.01], [1.067, 7.062, 5.94], [2.449, 1.079, 12.111], [7.427, 3.134, 11.532], [8.748, 9.251, 8.071], [8.274, 3.358, 5.078], [9.363, 3.619, 7.517], [5.638, 2.512, 8.084], [5.19, 4.522, 11.744], [5.797, 0.928, 14.011], [4.471, 9.914, 11.426], [9.041, 3.301, 11.362], [4.597, 10.316, 5.519], [0.81, 0.624, 7.951], [6.348, 6.304, 8.825], [3.084, 2.24, 11.168], [1.325, 8.239, 13.337], [2.168, 0.381, 8.841], [7.698, 5.417, 8.82], [6.512, 0.648, 12.541], [2.908, 7.041, 10.776], [1.423, 9.112, 16.804], [3.793, 2.773, 21.002], [8.711, 5.877, 20.098], [1.89, 0.408, 24.216], [1.914, 6.438, 18.819], [0.729, 4.816, 18.75], [3.639, 6.806, 24.648], [3.638, 9.614, 24.588], [7.137, 9.615, 24.596], [7.14, 1.557, 24.646], [3.639, 4.364, 24.593], [7.198, 3.005, 21.025], [7.112, 8.207, 20.898], [3.543, 8.613, 20.926], [8.879, 4.411, 22.64], [3.024, 5.116, 19.943], [8.888, 7.132, 22.832], [8.888, 0.41, 24.218], [5.388, 9.659, 22.634], [6.81, 0.237, 20.444], [2.948, 3.103, 18.354], [5.398, 9.171, 20.261], [9.829, 5.699, 14.824], [1.889, 5.658, 24.22], [3.352, 8.861, 16.507], [8.914, 3.336, 18.601], [8.878, 9.659, 22.634], [8.995, 6.172, 17.384], [7.137, 4.366, 24.602], [5.388, 4.41, 22.639], [5.39, 0.409, 24.22], [-0.056, 2.33, 16.864], [7.565, 6.95, 18.929], [7.921, 4.164, 16.216], [3.639, 1.554, 24.646], [0.14, 2.995, 23.12], [8.857, 4.01, 20.465], [1.97, 3.269, 20.202], [1.887, 4.406, 22.638], [3.658, 6.28, 17.891], [3.641, 8.244, 23.117], [1.89, 1.88, 22.828], [5.389, 7.131, 22.835], [1.886, 9.655, 22.633], [6.297, 2.84, 16.499], [9.909, 4.344, 17.194], [0.137, 9.614, 24.586], [0.14, 6.806, 24.646], [5.093, 4.385, 16.875], [9.998, 10.146, 16.896], [0.14, 8.243, 23.116], [8.58, 8.64, 18.822], [7.139, 3.0, 23.123], [8.684, 9.672, 20.439], [7.14, 6.808, 24.648], [3.64, 2.995, 23.12], [1.905, 1.161, 19.885], [5.622, 1.894, 20.534], [0.141, 1.555, 24.645], [8.888, 5.661, 24.223], [5.391, 1.882, 22.834], [7.68, 1.351, 17.156], [4.76, 7.554, 16.702], [5.39, 5.66, 24.224], [8.889, 1.883, 22.832], [0.138, 4.365, 24.591], [1.5, 6.586, 13.348], [1.857, 9.752, 20.504], [6.022, 2.394, 14.592], [1.889, 7.129, 22.83], [5.931, 5.584, 19.488], [7.139, 8.249, 23.12], [1.674, 8.537, 18.842], [5.92, 7.58, 15.005], [1.553, 6.166, 15.231], [7.808, 6.14, 15.762], [7.553, 5.614, 13.894], [8.832, 1.873, 14.418], [7.198, 8.766, 14.174], [9.63, 0.877, 13.31], [5.554, 8.338, 18.501], [6.574, 6.526, 17.142], [8.703, 9.812, 13.36], [4.396, 0.372, 19.506], [9.688, 1.811, 11.611], [1.178, 6.938, 16.945], [6.512, -0.199, 14.992], [3.443, 1.299, 18.048], [9.373, 1.133, 17.619], [4.73, 1.447, 16.776], [9.501, 0.749, 19.393], [0.644, 0.55, 14.015], [2.03, 0.484, 17.231], [3.818, 5.395, 10.717], [4.608, 4.631, 18.707], [6.515, 8.56, 12.382], [0.091, 8.944, 20.967], [3.263, 6.373, 15.346], [0.127, 3.193, 20.998], [3.455, 4.907, 9.183], [0.973, 8.308, 14.932], [1.28, 4.56, 15.887]]}, "run_times": ["melt and quench of 2 cells with the learned potential PET-MAD, 64 runs (174 atoms): 3,138 to 5,772 s each on 4 vCPUs (AMD EPYC, Intel Xeon).", "r²SCAN relaxation, 128 runs (174 atoms): 139 to 947 s each on 16 vCPUs (AMD EPYC, Intel Xeon).", "HSE06 single point, 4 runs (174 atoms): 534 to 1,585 s each on 16 vCPUs (AMD EPYC, Intel Xeon)."]}